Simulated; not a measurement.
{"title": "Selective deposition: Co(CO)₃(NO) [tricarbonyl(nitrosyl)cobalt] on a layer of the inhibitor aniline on bare Ru(0001)", "layer": {"each_molecule_binds_by": "aniline → C₆H₆N* + ½ H₂", "molecules_in_the_full_cell": 3, "molecules_per_nm2": 1.9, "note": "The layer is taken as given here, whether or not it would form and last at a process's temperature."}, "notation": "A star marks what is bound to the surface, and an inhibitor's group is written as its formula in square brackets.", "series": [{"series": "Selective deposition: Co(CO)₃(NO) [tricarbonyl(nitrosyl)cobalt] on a layer of aniline on each surface", "what_changes": "the surface"}, {"series": "Selective deposition: each precursor on a layer of aniline on bare Ru(0001)", "what_changes": "the precursor"}, {"series": "Selective deposition: Co(CO)₃(NO) [tricarbonyl(nitrosyl)cobalt] on a layer of each inhibitor on bare Ru(0001)", "what_changes": "the inhibitor"}], "method": {"slab": "The slab was cut from the bulk crystal, with 4 atomic layers. The lowest 2 are held at the bulk's places. Its pattern was then repeated in a wider cell. Learned potentials proposed the layer's packing. For this record DFT relaxed all but the 50 held atoms of the slab's 139 (Ru₁₀₀C₁₈H₁₈N₃), in a periodic cell of 13.49 by 13.49 Å at 120° (1.57 nm²) that is 25 Å high. Those atoms and that height are the full layer's.", "dft": "Plane-wave PAW DFT, with a cutoff of 540 eV (around which the plane waves fade out), a 2×2 mesh of k-points shifted from Γ by 0.5 and 0.5 of a step, Gaussian smearing of 0.2 eV and a dipole correction. Each gas is one molecule in a box, at the same cutoff. Structures were converged on r²SCAN+rVV10's own forces, to 0.05 eV/Å, or at worst 0.1, unless a doubt says otherwise, by our optimiser, in which a learned potential only chooses the next point. Each energy is then a single point with a search for lower electronic states, magnetic ones included. The values in optB88-vdW and rev-vdW-DF2 are such single points on r²SCAN+rVV10's structures, and not those methods' own minima or saddles.", "search": "The structures were proposed by the potential PET-MAD (PET-MAD-S 1.6, learned from r²SCAN without spin), with D3(BJ) added. For binding, the whole precursor was dropped on the layer from up to 32 starts, and the lowest were briefly annealed with the layer. A reaction's own start counts as bound too, unless the potential's way in to it has a hump that would hinder it. A lower start behind such a hump is noted, or listed as a reaction if it binds by over 1.8 eV. Each search's energies count from the lowest, in DFT, of a few forms of the layer alone, among them any lower one that it had itself made. These reactions were searched, unless a note says otherwise: the sort that is fastest on the clean face and up to two others, at the roomiest places that the layer leaves, and the likeliest of a few sorts of attack on the inhibitor. For each, the precursor was lowered into the layer from up to 32 starts, held with its bonds half made, and annealed. The lowest structures were climbed to saddles, or scanned along those bonds. Where the top was low, the precursor was also drawn back out by stages, to look for a higher point on its way in. DFT then converged the best path's top and its products, but didn't follow the path between them. A saddle has a negative curvature in DFT along the reacting bonds, and may have soft unstable motions besides. Where none was reached, the top is a structure that springs held, without the springs' energy, which can lie above or below the true saddle. Where the way in has a top too, the values are for the one whose free energy at 500 K is estimated to be higher, and each rate takes whichever is higher by its own method and temperature. A second learned potential also annealed some of the best structures, and its structure is used where DFT found that clearly lower. A lower pose or path, or another reaction altogether, may exist.", "states": "All of these are r²SCAN+rVV10's, unless a key names another method. An atom's number is its place in the cell, and a bonded neighbour is any atom within about 1.3 times the sum of the covalent radii, which at a saddle can be a mere contact. Energies count from the surface before the step, with any arriving gas far away. The dipole is the whole cell's, and is positive where its positive end is on top. The room above a site is the mean distance to the inhibitors' nearest heavy atom from points 1.5, 3 and 4.5 Å above it, each counted up to 6 Å. Positions are those of the precursor and the atoms that hold it, with the vacuum along +z.", "rates": "Rates are by transition-state theory, from each named method's energies on r²SCAN+rVV10's structures, with a value for each temperature. The spread is the range of the methods' logarithms. rev-vdW-DF2 and optB88-vdW are close kin, so their agreement shows little. Gases are ideal, with their translation, rigid rotation, symmetry number and spin. Vibrations from the clean face are r²SCAN+rVV10's harmonic ones for the same sort of state without the inhibitor, so they leave out any entropy that crowding takes. Estimated vibrations come from a rule of ours, which turns a gas's rigid motions into soft vibrations and is fitted to calculated ones, so their prefactors are only typical ones. On 919 calculated states, most of them outside that fit, it misses the free energy's thermal part by 12% on average (about 13-fold in a rate at 280 °C), and by far more with bulky ligands, so it's shifted to match a like calculated state where there is one. Every site is taken to cover 0.2 nm², to match the calculated one, to ignore its neighbours and to trap each molecule that strikes it while it's empty. Desorption follows from that by detailed balance. “At once” marks a constant over kT/h, about 10¹³ s⁻¹, where this theory fails and no spread is given. A reaction's rate is how fast an unreacted site is converted for good, if that were its only reaction. A product can fall back until its by-product leaves, or until a further step uses it up, which is assumed to take a second. Only the time that a site spends unreacted is counted, so a rate can exceed that step's. A reaction with no barrier, whose product lies below the bound molecule, is taken straight from the gas, with no wait as that molecule, so its rate is an upper limit. The rate includes the wait for a molecule, so it can't exceed the collisions, and methods that all reach that limit may still differ on the barrier. Tunnelling, other conformers and a weakly bound molecule's free gliding are left out, so the spread isn't the whole error. These are single steps on an ideal face, and not rates of growth."}, "known_errors": ["This method's transition states missed our check against measurements: r²SCAN+rVV10 put 18 of 19, mostly of small molecules on silicon and metals, lower against the gas than experiments do, and was off by 0.38 eV on average (76% of their mean size, or 3.7 decades in a rate at 250 °C), and rev-vdW-DF2 by 0.30 eV (59%). A second check judged r²SCAN+rVV10's mean errors by pass marks that we fixed beforehand. Its measurements are mostly of small molecules, and its desorptions mostly of weakly bound ones, near 200 K. The 55 free-energy barriers to desorption from metals were 22% off, mostly too high, which passes, but is no better than guessing one value for all (rev-vdW-DF2 was 30% off, mostly too low, and misses). Without Au and Ag r²SCAN+rVV10's error is 32%, which would miss. The 31 on bare oxides and graphite were 18% off, which passes (rev-vdW-DF2 was 29% off, and misses). The 20 prefactors of desorption were 1.5 decades off, mostly too high, which only just passes, but is no better than guessing one value for all. The 16 free-energy barriers to a first reaction on metals were 26% off, mostly too low, which misses (rev-vdW-DF2 was 26% off, mostly too low, and misses). The 14 free-energy barriers to a layer's decomposition on metals were 51% off, mostly too high, which misses, and is no better than guessing one value for all (rev-vdW-DF2 was 50% off, and misses). The worst was four times too high, in a perfect layer that left its fragments no free site, and 3 more layers gave no value. The 10 chances that a precursor reacts at a collision were 4.2 decades off, too high in 8, which misses, and is no better than guessing one value for all (rev-vdW-DF2 was 4.0 decades off, too high in 8, and misses). About half of those references are our estimates from the dose that saturates a face, whereas the calculation is for its best site. The 12 chances that H₂ or CH₄ reacts at a collision with a metal were 1.6 decades off, too high in 12, which passes (rev-vdW-DF2 was 1.0 decades off, too high in 10, and passes). The 43 full layers' densities were 27% off, which misses. On metals the outcome was right for 42 of 43 molecules that react on heating, and 18 of 27 that leave whole, which misses. Another 5 of its slowest cases hadn't ended. No rate was checked for a precursor of Mo, Ru or Hf, on a native oxide, or for any precursor on a layer.", "The layer is one packing in a small periodic cell, on an ideal slab, and a missing molecule repeats in every cell. A real layer has a range of gaps, and boundaries and dirt, and can spread aside to make room. A co-reactant can also change it, as by hydrolysing a silane's remaining ligands. So these numbers don't say whether a real film grows. No barrier in a layer has been checked against a measurement.", "Forty cases on layers were searched again, from another seed and with twice the effort. In r²SCAN+rVV10, 76 bound states moved by 0.06 eV on average (5% of the binding), and three were lower by 0.2 to 0.9 eV. 126 reactions' tops moved by 0.15 eV (13% of their mean distance from the gas's level): 12 were lower by 0.2 to 1.3 eV, and 14 higher by 0.2 to 1.0. So the fastest rate at 250 °C moved over a hundredfold on 17 of 75 faces. Both searches share their potentials and their rules for sites, and can miss the same path.", "Outside the rates, energies are electronic ones, extrapolated to no smearing, with no zero-point, thermal or entropy terms and no spin–orbit coupling. They hold for this slab and coverage, and the slab's size wasn't varied for this case.", "These are calculated steps on ideal slabs, and no forecast of whether or where a film grows, even where the methods agree. A rule that we built on such steps called 22 of 50 published cases of selective deposition rightly (44%), where always saying “no selectivity” gets 25."], "on_the_full_layer": {"the_layer_alone": {"room_above_the_roomiest_site_Å": 3.2, "work_function_eV": 3.72, "dipole_e_Å": 1.22}, "binding": {"value": {"quantity": "adsorption energy of the whole precursor, which is negative where it binds", "eV": {"r²SCAN+rVV10": -4.29, "optB88-vdW": -3.76, "rev-vdW-DF2": -3.84}, "agreement": "The slab's 3 methods with dispersion agree on the sign, and span 0.53 eV, or 12% of r²SCAN+rVV10's value."}, "held_by": "bonding of its C to the face's Ru, bonding of its N to the face's Ru, bonding of its Co to the face's Ru, bonding of its O to the face's Ru, hydrogen bonding of its O to an inhibitor's H and hydrogen bonding of its N to an inhibitor's H", "shortest_distances_Å": {"its N to the face's Ru": 1.98, "its C to the face's Ru": 2.0}, "height_of_its_Co_above_the_undisturbed_layer's_highest_heavy_atom_Å": -0.1, "bader_charge_of_the_bound_molecule_e": -1.64}, "reactions": [{"sort": "scission of its Co–CO bond", "equation": "Co(CO)₃(NO) → Co(CO)₂(NO)* + CO*", "outcome": "DFT converged a saddle. On the way in between the inhibitors, the potential found no hump that lay above both its own top of the reaction and a level 1.1 eV under the gas.", "doubts": ["Some of these results are doubtful; see the notes after them."], "values": [{"quantity": "energy of the saddle, from the layer and the gas apart", "eV": {"r²SCAN+rVV10": -4.09, "optB88-vdW": -3.54, "rev-vdW-DF2": -3.63}, "agreement": "The slab's 3 methods with dispersion agree on the sign, and span 0.55 eV, or 13% of r²SCAN+rVV10's value."}, {"quantity": "barrier, from the bound precursor to the saddle", "eV": {"r²SCAN+rVV10": 0.2, "optB88-vdW": 0.22, "rev-vdW-DF2": 0.21}, "agreement": "The slab's 3 methods with dispersion span 0.02 eV, or 10% of r²SCAN+rVV10's value."}, {"quantity": "that top less the same reaction's on the clean face, each from its own reactants apart, in its own cell and at its own best site, which needn't be the same one", "eV": {"r²SCAN+rVV10": -0.2, "optB88-vdW": -0.26, "rev-vdW-DF2": -0.27}, "agreement": "The slab's 3 methods with dispersion agree on the sign, and span 0.07 eV, or 35% of r²SCAN+rVV10's value."}, {"quantity": "reaction energy with all the products on the surface, from the layer and the gas apart", "eV": {"r²SCAN+rVV10": -4.3, "optB88-vdW": -3.73, "rev-vdW-DF2": -3.86}, "agreement": "The slab's 3 methods with dispersion agree on the sign, and span 0.57 eV, or 13% of r²SCAN+rVV10's value."}], "states": [{"state": "the reaction's top", "energy_eV": -4.09, "lengths_Å": {"Co140–C145": 2.57, "Co140–Ru77": 2.49, "C145–Ru97": 1.9}, "height_of_its_Co_above_the_undisturbed_layer's_highest_heavy_atom_Å": -0.1, "bonded_neighbours_Å": {"Ru77": "N147 2.00, Co140 2.49, 9 Ru at 2.56 to 2.79", "Ru97": "C145 1.90, 9 Ru at 2.66 to 2.72, Co140 2.77", "Co140": "C141 1.73, C143 1.84, N147 1.86, Ru77 2.49, Ru98 2.55, Ru97 2.77", "C145": "O146 1.19, Ru97 1.90, Ru76 2.42"}, "bader_charges_e": {"Ru77": 0.16, "Ru97": 0.13, "Co140": 0.62, "C145": 0.68}, "work_function_eV": 4.4, "dipole_e_Å": 0.62}, {"state": "the products on the surface", "energy_eV": -4.3, "lengths_Å": {"Co140–C145": 3.35, "Co140–Ru77": 2.52, "C145–Ru97": 2.05}, "height_of_its_Co_above_the_undisturbed_layer's_highest_heavy_atom_Å": -0.1, "bonded_neighbours_Å": {"Ru77": "N147 2.01, Co140 2.52, 9 Ru at 2.57 to 2.80", "Ru97": "C145 2.05, 9 Ru at 2.65 to 2.76, Co140 2.95", "Co140": "C141 1.73, C143 1.83, N147 1.83, Ru98 2.48, Ru77 2.52, Ru97 2.95", "C145": "O146 1.21, Ru97 2.05, Ru76 2.06, Ru96 2.14"}, "bader_charges_e": {"Ru77": 0.16, "Ru97": 0.11, "Co140": 0.58, "C145": 0.57}, "work_function_eV": 4.45, "dipole_e_Å": 0.57}], "positions_Å": {"the reaction's top": "Ru76 12.16 0.79 12.32; Ru77 9.47 0.79 12.26; Ru78 6.79 0.77 12.47; Ru82 8.13 3.12 12.32; Ru97 10.79 -1.53 12.44; Ru98 8.07 -1.62 12.35; Co140 9.11 -0.47 14.38; C141 9.44 -0.35 16.07; O142 9.67 -0.26 17.20; C143 8.10 -2.02 14.35; O144 7.66 -2.85 15.09; C145 11.63 -0.86 14.01; O146 12.26 -0.73 15.00; N147 8.30 1.12 13.85; O148 8.23 2.35 14.35"}, "notes_on_the_results": {"doubts": ["Its saddle wasn't followed down to the reactants and the products."]}}], "not_searched": ["No further reaction was searched, since in the learned potential the precursor reacts freely with the face itself."], "note_on_the_rates": "The bound precursor hardly leaves at these temperatures, so its metal is taken up however slowly it then reacts.", "rates": {"celsius": [150, 250, 350], "gas_pressure_Pa": 10, "log10_collisions_with_a_site_per_second": [4.3, 4.2, 4.2], "the_whole_molecule": {"vibrations": "estimated", "entropy_of_adsorption_J_per_mol_K_at_250_C_and_1_bar": -222, "desorption": {"log10_prefactor_per_second_at_250_C": 19.6, "arrhenius_activation_energy_eV_at_250_C": {"r²SCAN+rVV10": 4.32, "rev-vdW-DF2": 3.87, "optB88-vdW": 3.79}, "log10_rate_constant_per_second": {"r²SCAN+rVV10": [-31.9, -22.0, -15.3], "rev-vdW-DF2": [-26.5, -17.6, -11.7], "optB88-vdW": [-25.5, -16.9, -11.0], "spread": [6.4, 5.1, 4.3]}}, "log10_share_of_sites_taken_if_it_did_not_react": {"r²SCAN+rVV10": [0.0, 0.0, 0.0], "rev-vdW-DF2": [0.0, 0.0, 0.0], "optB88-vdW": [0.0, 0.0, 0.0], "spread": [0.0, 0.0, 0.0]}}, "reactions": [{"equation": "Co(CO)₃(NO) → Co(CO)₂(NO)* + CO*", "note": "By r²SCAN+rVV10 at 150 °C its product mostly falls back, so its rate rests on the assumed further step, and would be higher if that is quicker.", "vibrations": "from the clean face and estimated", "over_its_transition_state_from_the_bound_molecule": {"log10_prefactor_per_second_at_250_C": 13.1, "arrhenius_activation_energy_eV_at_250_C": {"r²SCAN+rVV10": 0.25, "rev-vdW-DF2": 0.25, "optB88-vdW": 0.26}, "log10_rate_constant_per_second": {"r²SCAN+rVV10": [10.1, 10.7, 11.1], "rev-vdW-DF2": [10.0, 10.6, 11.0], "optB88-vdW": [9.9, 10.5, 10.9], "spread": [0.2, 0.2, 0.2]}}, "log10_reverse_rate_constant_per_second": {"r²SCAN+rVV10": [9.8, 10.2, 10.6], "rev-vdW-DF2": [9.6, 10.1, 10.5], "optB88-vdW": [10.0, 10.4, 10.7], "spread": [0.4, 0.3, 0.2]}, "log10_rate_of_first_reaching_its_product_per_site_per_second": {"r²SCAN+rVV10": [4.3, 4.2, 4.2], "rev-vdW-DF2": [4.3, 4.2, 4.2], "optB88-vdW": [4.3, 4.2, 4.2], "spread": [0.0, 0.0, 0.0]}, "log10_rate_per_site_per_second": {"r²SCAN+rVV10": [0.4, 0.4, 0.5], "rev-vdW-DF2": [0.5, 0.5, 0.6], "optB88-vdW": [0.0, 0.1, 0.2], "spread": [0.5, 0.4, 0.4]}}]}}, "on_the_layer_with_one_molecule_missing": {"the_layer_alone": {"room_above_the_roomiest_site_Å": 4.9, "work_function_eV": 4.07, "dipole_e_Å": 0.94}, "binding": {"value": {"quantity": "adsorption energy of the whole precursor, which is negative where it binds", "eV": {"r²SCAN+rVV10": -4.34, "optB88-vdW": -3.78, "rev-vdW-DF2": -3.82}, "agreement": "The slab's 3 methods with dispersion agree on the sign, and span 0.56 eV, or 13% of r²SCAN+rVV10's value."}, "held_by": "bonding of its C to the face's Ru, bonding of its N to the face's Ru, bonding of its Co to the face's Ru and bonding of its O to the face's Ru", "shortest_distances_Å": {"its N to the face's Ru": 2.0, "its C to the face's Ru": 1.95}, "height_of_its_Co_above_the_undisturbed_layer's_highest_heavy_atom_Å": -0.1, "bader_charge_of_the_bound_molecule_e": -1.46}, "reactions": [{"sort": "scission of its Co–CO bond", "equation": "Co(CO)₃(NO) → Co(CO)₂(NO)* + CO*"}, {"sort": "the reaction of a pose as DFT relaxed it", "equation": "Co(CO)₃(NO) → its products* (Co–C parted)", "outcome": "A pose that the learned potential had reached from the gas, with springs keeping the precursor whole, reacted as DFT relaxed it. No barrier before that pose was searched for.", "values": [{"quantity": "reaction energy with all the products on the surface, from the layer and the gas apart", "eV": {"r²SCAN+rVV10": -4.39, "optB88-vdW": -3.77, "rev-vdW-DF2": -3.86}, "agreement": "The slab's 3 methods with dispersion agree on the sign, and span 0.62 eV, or 14% of r²SCAN+rVV10's value."}], "states": [{"state": "the products on the surface", "energy_eV": -4.39, "height_of_its_Co_above_the_undisturbed_layer's_highest_heavy_atom_Å": -0.1, "bonded_neighbours_Å": {"Co127": "N134 1.62, C132 1.88, C130 1.93, Ru85 2.48, Ru90 2.55, Ru81 2.82"}, "bader_charges_e": {"Co127": 0.64}, "work_function_eV": 4.48, "dipole_e_Å": 0.56}], "positions_Å": {"the products on the surface": "Ru81 -2.69 3.11 12.56; Ru84 2.69 3.13 12.31; Ru85 0.02 3.06 12.31; Ru90 -1.36 5.53 12.40; Co127 -0.80 4.07 14.42; C128 -3.40 2.81 14.25; O129 -3.87 2.63 15.30; C130 -1.03 5.99 14.29; O131 -0.96 6.83 15.12; C132 0.93 3.46 14.01; O133 2.00 3.24 14.56; N134 -1.07 3.74 15.99; O135 -1.37 3.38 17.04"}}], "not_searched": ["No further reaction was searched, since in the learned potential the precursor reacts freely with the face itself."], "note_on_the_rates": "The bound precursor hardly leaves at these temperatures, so its metal is taken up however slowly it then reacts.", "rates": {"celsius": [150, 250, 350], "gas_pressure_Pa": 10, "log10_collisions_with_a_site_per_second": [4.3, 4.2, 4.2], "the_whole_molecule": {"vibrations": "estimated", "entropy_of_adsorption_J_per_mol_K_at_250_C_and_1_bar": -222, "desorption": {"log10_prefactor_per_second_at_250_C": 19.6, "arrhenius_activation_energy_eV_at_250_C": {"r²SCAN+rVV10": 4.37, "rev-vdW-DF2": 3.85, "optB88-vdW": 3.81}, "log10_rate_constant_per_second": {"r²SCAN+rVV10": [-32.5, -22.5, -15.8], "rev-vdW-DF2": [-26.2, -17.4, -11.5], "optB88-vdW": [-25.7, -17.0, -11.2], "spread": [6.8, 5.5, 4.6]}}, "log10_share_of_sites_taken_if_it_did_not_react": {"r²SCAN+rVV10": [0.0, 0.0, 0.0], "rev-vdW-DF2": [0.0, 0.0, 0.0], "optB88-vdW": [0.0, 0.0, 0.0], "spread": [0.0, 0.0, 0.0]}}, "reactions": [{"equation": "Co(CO)₃(NO) → Co(CO)₂(NO)* + CO*"}, {"equation": "Co(CO)₃(NO) → its products* (Co–C parted)", "note": "No barrier was found on the path to its product, so its rate is an upper limit.", "vibrations": "estimated", "log10_chance_that_a_colliding_molecule_reacts_before_it_leaves": {"r²SCAN+rVV10": [0.0, 0.0, 0.0], "rev-vdW-DF2": [0.0, 0.0, 0.0], "optB88-vdW": [0.0, 0.0, 0.0], "spread": [0.0, 0.0, 0.0]}, "log10_rate_per_site_per_second_if_it_were_the_only_reaction": {"r²SCAN+rVV10": [4.3, 4.2, 4.2], "rev-vdW-DF2": [4.3, 4.2, 4.2], "optB88-vdW": [4.3, 4.2, 4.2], "spread": [0.0, 0.0, 0.0]}}]}}, "run_times": ["annealing of the layer with the learned potential PET-MAD and D3(BJ), 2 runs (126 to 139 atoms): 431 to 497 s each on 16 vCPUs (AMD EPYC).", "search for the precursor's poses on the layer with the learned potential PET-MAD and D3(BJ), 2 runs (135 to 148 atoms): 964 to 1,037 s each on 16 vCPUs (AMD EPYC 9755).", "search for the precursor's reaction in the layer with the learned potential PET-MAD and D3(BJ), 2 runs (135 to 148 atoms): 2,989 to 3,040 s each on 16 vCPUs (AMD EPYC 9755).", "r²SCAN+rVV10 relaxation of a molecule in the DFT code, with the learned potential PET-MAD choosing the steps (9 atoms): 257 s on 8 vCPUs (Intel Xeon).", "r²SCAN+rVV10 single point of a molecule in the DFT code, with a search for lower electronic states (9 atoms): 54 s on 8 vCPUs (AMD EPYC).", "r²SCAN+rVV10 relaxation, with the learned potential PET-MAD choosing the steps, 8 runs (126 to 148 atoms): 87 to 1,193 s each on 16 vCPUs (AMD EPYC, Intel Xeon).", "anneals by molecular dynamics, and relaxations with a learned potential, and not DFT, 4 runs (135 to 148 atoms): 108 to 152 s each on one shared H100.", "r²SCAN+rVV10 single point, with a search for lower electronic states, 9 runs (126 to 148 atoms): 1,678 to 2,987 s each on 16 vCPUs (AMD EPYC, Intel Xeon).", "r²SCAN+rVV10 search for a saddle in the DFT code, with the learned potential PET-MAD choosing the steps, 2 runs (135 to 148 atoms): 1,744 to 1,963 s each on 16 vCPUs (AMD EPYC).", "rev-vdW-DF2 single point, with a search for lower electronic states, 9 runs (126 to 148 atoms): 789 to 1,321 s each on 16 vCPUs (AMD EPYC, Intel Xeon).", "optB88-vdW single point, with a search for lower electronic states, 9 runs (126 to 148 atoms): 556 to 1,321 s each on 16 vCPUs (AMD EPYC, Intel Xeon).", "rev-vdW-DF2 single point of a molecule in the DFT code, with a search for lower electronic states (9 atoms): 37 s on 8 vCPUs (AMD EPYC).", "optB88-vdW single point of a molecule in the DFT code, with a search for lower electronic states (9 atoms): 37 s on 8 vCPUs (AMD EPYC)."]}